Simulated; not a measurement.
{"formula": "LaFe12O19", "space_group": "P6_3/mmc", "property": "lattice thermal conductivity", "of": {"temperature_K": 300}, "method": {"name": "harmonic phonons by finite displacements in r²SCAN+U", "program": "Our DFT code for the forces and phonopy 4.13 for the interpolation, with our own scripts for the force constants and sums", "known_error": "In our tests of r²SCAN, 11 of 136 crystals with a measured structure had an imaginary mode, and in 7 crystals whose lowest mode was at 20i to 73i cm⁻¹, VASP's lay within 9 cm⁻¹ of it."}, "notes": ["The remaining notes are on the crystal's structure and ground state.", "In our tests on oxides, the gap in r²SCAN with a U missed measured ones by 0.5 eV on average, and was about as often too wide as too narrow.", "r²SCAN+U can choose the wrong magnetic order, or give one to a crystal that really has none."], "caution": "Some of these results are doubtful; see the notes after them.", "structure": {"cell": {"a": 5.913, "c": 22.806}, "sites": [["La", "2c", "1/3", "2/3", 0.25], ["Fe", "2a", 0, 0, 0], ["Fe", "2b", 0, 0, 0.25], ["Fe", "4f", "1/3", "2/3", 0.5279], ["Fe", "4f", "1/3", "2/3", 0.6897], ["Fe", "12k", 0.1676, 0.3352, 0.1087], ["O", "4e", 0, 0, 0.1539], ["O", "4f", "1/3", "2/3", 0.0563], ["O", "6h", 0.8182, 0.6364, 0.25], ["O", "12k", 0.1611, 0.3222, 0.5561], ["O", "12k", 0.4899, 0.9798, 0.1558]], "relaxed_in": "r²SCAN+U (U = 2.5 eV on Fe)", "starting_structure": "a calculated one from the Materials Project"}, "values": {"conductivity_W_per_m_K": null}, "ground_state": {"method": "r²SCAN+U", "program": "our DFT code", "energy_above_hull_meV_per_atom": 24, "magnetic_order": "ferrimagnetic"}, "notes_on_the_results": {"notes": ["Those differ slightly, which adds to the error of any difference between the runs, and can by itself fail a check.", "No conductivity was calculated, since the Boltzmann equation needs every phonon to be real.", "There are imaginary modes at 4 of the 4 wavevectors that were calculated. The lowest calculated mode is 62i cm⁻¹ at M. It has 77% of its kinetic energy on La and 19% on O, and moves the atoms mostly perpendicular to c. O moves furthest. So the crystal would distort at 0 K, unless zero-point motion prevents it. Heat can make such a structure stable, which harmonic phonons can't show."]}, "run_times": {"this_property": ["Our DFT code, r²SCAN+U single point, 27 runs (64 atoms, 96 k-points, spin-polarised): 54 s to 16 min each on 16 vCPUs, summing to 4.6 h.", "Our DFT code, r²SCAN+U single point, 72 runs (128 atoms, 48 k-points, spin-polarised): 10 to 72 min each on 32 vCPUs, summing to 31 h.", "Our DFT code, r²SCAN+U single point, 2 runs (64 atoms, 96 k-points, spin-polarised): 22 to 26 min each on 32 vCPUs (AMD EPYC).", "Our DFT code, PBEsol+U single point, 2 runs (64 atoms, 16 k-points, spin-polarised): 39 to 82 s each on 4 vCPUs.", "Our DFT code, PBEsol+U single point, 4 runs (64 atoms, spin-polarised): from 26 s (16 k-points) to 73 s (96 k-points) on 16 vCPUs, summing to 3.3 min.", "Our DFT code, PBEsol+U search for the lowest filling of the orbitals, 2 runs (64 atoms, 9 k-points, spin-polarised, light settings): 12 to 13 min each on 16 vCPUs (AMD EPYC).", "Our DFT code, PBEsol+U relaxation, 2 runs (64 atoms, spin-polarised): 90 s (30 k-points, 6 steps) and 5.6 min (50 k-points, 9 steps) on 16 vCPUs.", "Our DFT code, PBEsol+U single point with band energies, 2 runs (64 atoms, 60 k-points, spin-polarised): 47 s (bands at 16 k-points) and 78 s (bands at 55 k-points) on 16 vCPUs (AMD EPYC).", "Our DFT code, PBEsol+U DFPT permittivity and Born charges with their ground state (64 atoms, 60 k-points, further k-points of its own for the field's response, spin-polarised): 37 min on 16 vCPUs (AMD EPYC).", "phonopy, phonon spectrum and thermal properties from given force constants (64 atoms): 14 s on 4 vCPUs (AMD EPYC).", "phonopy, phonon density of states from given force constants (64 atoms): 5 s on 4 vCPUs (AMD EPYC).", "Together these used 1098 vCPU-hours."]}}